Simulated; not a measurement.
{"fragment": "Al(N(CH3)2)2(EtCp)", "formula": "AlC11H21N2", "abbreviations": {"EtCp": "ethylcyclopentadienyl, C7H9"}, "face": "NiAl(110)", "about": "Part of a network of reactions for the thermal atomic layer deposition of NiAl on itself. The slab was cut from the crystal at rev-vdW-DF2's lattice (a = 2.881 Å), and is 6.2 Å thick, with its lowest 50% of atoms held and Al and Ni outermost. In rev-vdW-DF2 it had the lowest surface energy of 8 endings of 5 low-index faces that aren't polar, each in its smallest cell, at chemical potentials midway between those of the film's equilibria with its two neighbouring solids. In rev-vdW-DF2's tests of this slab with Cl, CO and an adatom, a finer k-mesh than the energies' moved an energy of adsorption by up to 0.02 eV (1.2%), a wider cell (where the site was the same) by 0.01 eV (1.1%), and more held layers by 0.04 eV (2.9%), where the percentages are of those energies' mean size.", "method": "Plane-wave PAW DFT. rev-vdW-DF2 made the structures and vibrations, from starts that learned potentials proposed, and r²SCAN+rVV10, optB88-vdW and RPBE are single points on those structures. optB88-vdW is close kin to rev-vdW-DF2, so their agreement shows little, and RPBE has no dispersion, so it binds large fragments too weakly. A star marks what is adsorbed. Each fragment is alone in its cell on a clean face, where a film that grows is crowded and rough. Energies are electronic, with no zero-point energy unless they say so. The slab is Al56Ni56, with its lowest 56 atoms held, in a cell of 1.64 nm² by 25 Å, with a dipole correction. Its k-mesh is 2×2 shifted for structures and 3×3 for energies, which are extrapolated from a Gaussian smearing of 0.2 eV. Each energy had a search for lower electronic states. rev-vdW-DF2's also tested for a magnet, and the other methods have spin only where it found one. Free molecules and solids were relaxed in rev-vdW-DF2 too, in cells and meshes of their own, and each method has one cutoff for them and the slab. Atoms count as bonded within 1.22 times the sum of their covalent radii plus 0.1 Å, and hollows of different stacking aren't told apart. Wavenumbers are with the slab held still, so by the reduced mass the stretch of a bond to one of its atoms is too low, by up to about half where that atom is much the lighter.", "search": "The learned potential PET-MAD relaxed 112 starts, which were made by docking it at random sites. It then tried 96 changes to the lowest. Another learned potential relaxed 144 more starts. DFT relaxed 4 of the proposed structures.", "known_errors": ["Against 9 binding energies of H, O and small molecules on Ru, Rh and Ir, derived from measurements, the mean absolute error was 0.33 eV (29% of the mean size) in rev-vdW-DF2, 0.49 (43%) in r²SCAN+rVV10, 0.33 (29%) in optB88-vdW and 0.29 (25%) in RPBE. In rev-vdW-DF2, all of them were too strong. RPBE's error is mostly that of NH₃ and two alkanes, which it binds too weakly or not at all. In rev-vdW-DF2, 7 differences between them of over 0.2 eV (0.61 on average) were 25% off, and 100% had the right sign. So rev-vdW-DF2 missed our pass mark (0.2 eV and 25%, with differences under 50% off and 85% right in sign). Trends between faces are barely tested. No measured case had a halogen, a precursor or a large ligand, or was on Mo or a compound.", "In all 26 whole reactions that were checked against tabulated enthalpies (of metal halides, carbonyls and RuO₄), all four methods put the way from the gaseous precursor to the film too far uphill, by a mean 1.6 to 1.9 eV a molecule (47% to 57% of the mean size). Their spread doesn't show this error, and how it's shared among the steps is unknown.", "A random 75 early fragments were searched again, about three times as hard and from another seed. In rev-vdW-DF2 that found a state over 0.1 eV lower (3% of a mean formation energy) in 6 of them, by at most 0.8 eV. The larger ones among them had had about 50 to 65 starts on PET-MAD, where later ones have 112."], "first_starts_that_became_something_else_on_PET-MAD": {"Al(cyclo[C(CH2CH3)CHCH(N(CH3)2)CHCH])(N(CH3)2)*": 1}, "adsorption_energy_eV": {"reaction": "Al(N(CH3)2)2(EtCp)(g) → Al(N(CH3)2)2(EtCp)*", "rev-vdW-DF2": -2.58, "r²SCAN+rVV10": -2.76, "optB88-vdW": -2.73, "RPBE": -0.32, "range": "2.44 eV, 116% of their mean size (0.18 eV without RPBE)", "signs": "agree"}, "formation_energy_eV": {"reaction": "Al(solid) + 11 CH4(g) + 2 NH3(g) → Al(N(CH3)2)2(EtCp)* + 14.5 H2(g)", "rev-vdW-DF2": 7.74, "r²SCAN+rVV10": 8.95, "optB88-vdW": 7.26, "RPBE": 12.16, "range": "4.90 eV, 54% of their mean size (1.69 eV without RPBE)", "signs": "agree"}, "desorption": {"about": "Whole, by detailed balance with an ideal gas, assuming that every collision sticks with no barrier, on 15 sites a nm². It may react sooner. The adsorbate's atoms vibrate harmonically on a rigid slab, with imaginary modes and those under 50 cm⁻¹ raised to that, which understates the entropy of what is loosely bound.", "°C": [200, 300, 400], "rev-vdW-DF2_zero_point_change_on_adsorbing_eV": 0.06, "free_energy_of_adsorption_at_10_Pa_eV": {"rev-vdW-DF2": [-0.86, -0.51, -0.16], "r²SCAN+rVV10": [-1.04, -0.69, -0.34], "optB88-vdW": [-1.01, -0.66, -0.31]}, "log10_rate_constant_per_s": {"rev-vdW-DF2": [-5.4, -0.8, 2.4], "r²SCAN+rVV10": [-7.3, -2.4, 1.1], "optB88-vdW": [-7.0, -2.1, 1.3], "range": [1.9, 1.6, 1.3]}, "unbound_at_this_structure_or_too_weakly_bound_for_a_rate_in": ["RPBE"]}, "in_rev-vdW-DF2": {"bonded": "Al to 2 Al and 1 Ni; N to 1 Al (×2)", "bonds_to_the_slab_Å": {"Al1–Ni(s)": [2.4], "Al1–Al(s)": [2.83, 2.84], "N22–Al(s)": [2.06], "N31–Al(s)": [2.07]}, "own_bonds_Å": {"C2–C6": 1.52, "C6–C9": 1.5, "C9–C10": 1.45, "C10–C12": 1.38, "Al1–C14": 2.06, "C12–C14": 1.47, "C9–C16": 1.38, "C14–C16": 1.47, "Al1–N22": 1.99, "C18–N22": 1.48, "N22–C23": 1.48, "Al1–N31": 1.99, "C27–N31": 1.48, "N31–C32": 1.48}, "bader_charge_e": -0.34, "bader_charges_e": {"Al1": 2.17, "C2": 0.03, "C6": 0.05, "C9": -0.04, "C10": -0.08, "C12": -0.1, "C14": -0.55, "C16": -0.08, "C18": 0.3, "N22": -1.48, "C23": 0.28, "C27": 0.28, "N31": -1.47, "C32": 0.3}, "work_function_eV": {"clean": 4.87, "with_it": 4.1}, "d_band_centre_of_the_bonded_atoms_when_clean_eV": -1.54, "largest_move_of_a_slab_atom_Å": 0.26, "wavenumbers_cm-1": "46 61 69 76 78 91 112 132 152 154 170 189 193 197 217 224 229 233 242 257 297 319 348 365 369 385 411 415 419 438 519 536 586 618 640 706 742 791 811 837 877 881 888 896 965 983 1003 1013 1018 1046 1064 1069 1072 1076 1084 1094 1127 1132 1177 1194 1197 1211 1241 1244 1316 1358 1374 1377 1381 1399 1404 1408 1409 1411 1422 1429 1435 1437 1439 1447 1448 1452 1470 1543 2861 2872 2873 2896 2902 2907 2929 2930 2933 2947 2950 2956 2961 2967 2991 3005 3030 3058 3103 3142 3151", "poses_and_their_eV_above_it_on_the_structures_mesh": [["Al to 2 Al and 1 Ni; N to 1 Al (×2)", 0.0], ["Al to 2 Al and 1 Ni; N to 1 Al (×2)", 0.05], ["Al to 2 Al and 1 Ni; N to 1 Al (×2)", 0.1]], "structure_Å": "Al1 0.00 0.00 2.16; C2 -0.04 -5.36 3.84; H3 -0.32 -5.05 4.86; H4 -0.04 -6.46 3.81; H5 -0.83 -5.01 3.16; C6 1.31 -4.80 3.44; H7 2.10 -5.19 4.11; H8 1.57 -5.17 2.43; C9 1.40 -3.30 3.43; C10 2.60 -2.55 3.13; H11 3.56 -2.99 2.84; C12 2.36 -1.21 3.33; H13 3.11 -0.42 3.26; C14 0.95 -1.02 3.68; H15 0.73 -0.34 4.52; C16 0.43 -2.40 3.78; H17 -0.57 -2.66 4.13; C18 -0.22 2.95 3.00; H19 -0.37 2.66 4.06; H20 -1.19 3.13 2.53; H21 0.34 3.90 2.98; N22 0.54 1.91 2.27; C23 1.93 1.99 2.76; H24 1.98 1.75 3.84; H25 2.33 3.02 2.63; H26 2.59 1.31 2.20; C27 -2.47 -1.29 2.78; H28 -2.32 -1.38 3.87; H29 -1.94 -2.12 2.27; H30 -3.55 -1.41 2.57; N31 -1.98 0.02 2.30; C32 -2.76 1.04 3.06; H33 -3.83 0.77 3.03; H34 -2.44 1.08 4.11; H35 -2.67 2.02 2.60; Al(s) 0.36 2.03 0.22; Al(s) -2.09 0.28 0.25; Ni(s) 0.33 -0.52 -0.16"}, "run_times": ["a search for a fragment's poses with the learned potential PET-MAD (147 atoms): 2,095 s on 16 vCPUs (Intel Xeon).", "relaxations with a learned potential, and not DFT (147 atoms): 56 s on one shared H100.", "rev-vdW-DF2 relaxation of a slab, 5 runs (112 to 147 atoms): 39 to 635 s each on 16 vCPUs (AMD EPYC).", "rev-vdW-DF2 single point on a slab, with a search for lower electronic states, 3 runs (112 to 147 atoms): 30 to 909 s each on 16 vCPUs (AMD EPYC, Intel Xeon).", "r²SCAN+rVV10 single point on a slab, with a search for lower electronic states, 2 runs (112 to 147 atoms): 181 to 425 s each on 16 vCPUs (AMD EPYC, Intel Xeon).", "optB88-vdW single point on a slab, with a search for lower electronic states, 2 runs (112 to 147 atoms): 49 to 419 s each on 16 vCPUs (AMD EPYC, Intel Xeon).", "RPBE single point on a slab, with a search for lower electronic states, 2 runs (112 to 147 atoms): 39 to 89 s each on 16 vCPUs (AMD EPYC, Intel Xeon).", "rev-vdW-DF2 force constants of an adsorbate by finite differences in the DFT code, 6 runs (147 atoms): 783 to 3,862 s each on 16 vCPUs (AMD EPYC, Intel Xeon)."]}